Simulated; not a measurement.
{"formula": "Rb3PtH5", "space_group": "P4/mbm", "property": "spin–orbit splittings at the band edges", "method": {"name": "r²SCAN with spin–orbit coupling", "program": "dft", "known_error": "In our tests on 11 semiconductors with no atom heavier than tellurium, r²SCAN's split-off energies were typically 5% under the measured ones (in Carrier and Wei, arXiv:cond-mat/0403409), while its gaps are usually too narrow, and its spin splittings have had only one test against measurement (Sakano et al., arXiv:1205.3005)."}, "notes": ["The bands, and so the gap, were made self-consistent with spin–orbit coupling, with no atom moved.", "The crystal has an inversion, which with time reversal keeps every level twofold, so no band's spins are split.", "Coordinates of k are in the reciprocal axes of the conventional cell.", "The remaining notes are on the crystal's structure and ground state.", "The gap in r²SCAN is typically 20 to 30% too narrow, by our tests."], "structure": {"cell": {"a": 7.726, "c": 5.96}, "sites": [["Rb", "2a", 0, 0, 0], ["Rb", "4h", 0.184, 0.684, 0.5], ["Pt", "2d", 0, 0.5, 0], ["H", "2b", 0, 0, 0.5], ["H", "8k", 0.3921, 0.8921, 0.1931]], "relaxed_in": "r²SCAN", "starting_structure": "a calculated one from the Materials Project"}, "values": {"r²SCAN_gap_without_the_coupling_eV": 3.03, "r²SCAN_gap_with_the_coupling_eV": 3.0, "valence_top_at": "Z", "conduction_bottom_at": "near k = (0.35, 0.35, 0)", "valence_spin_splitting_meV": 0, "valence_spin_splitting_coefficient_α_eV_Å": 0, "conduction_spin_splitting_meV": 0, "conduction_spin_splitting_coefficient_α_eV_Å": 0}, "ground_state": {"method": "r²SCAN", "program": "dft", "energy_above_hull_meV_per_atom": 4, "magnetic_order": "none"}, "notes_on_the_results": {"notes": ["Without the coupling, neither edge is a threefold level that lies clear of the other bands, so no split-off energy is given."]}, "run_times": {"this_property": ["r²SCAN+SOC single point with band energies (18 atoms, 36 k-points, with a search for the band edges): 2.8 min on 16 vCPUs (Intel Xeon)."]}}